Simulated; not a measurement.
{"material": "amorphous Nb₆₃La₃₇ oxide", "family": "optical oxide films and glasses", "design": {"base": "La", "second": "Nb", "second_percent": 63, "third": null, "third_percent": 0, "fourth": null, "fourth_percent": 0}, "nominal_atomic_percent": {"La": 11.82, "Nb": 20.13, "O": 68.05}, "method": "One cell of this glass, which learned potentials quenched from the melt and DFT then relaxed. One cell's values scatter about the glass's. Springs kept the hot anions from pairing. So fast a quench leaves more disorder than a real glass has, and the composition may really crystallise or unmix. VASP then calculated the cells in r²SCAN+rVV10 at one k-point, without spin. A cell counts as relaxed if no force is over 0.15 eV/Å. A learned potential proposes how the ions follow a strain or a field, and directions in which it slides are pinned. That can leave one cell's modulus a fifth too high. The moduli are Voigt's averages, an upper bound. Neighbours are counted within 1.32 times the cation's usual distance to its three nearest anions, and their means are over the cations. The mean bond length averages each kind of bond's median. The formation energy is from the elements' crystals and molecules, whose runs had their own cutoff and k-meshes, with no correction. The electrons' responses are plain r²SCAN's. The spectrum is of independent electrons on a finer mesh, with the empty bands raised by HSE06's shift. Tauc's line is fitted where α is 30,000 to 200,000 per cm, and no gap is given where it ends well below the cells' lowest transitions. The index is at 633 nm, from ε∞ in a finite field, with that spectrum's dispersion.", "check_against_measurements": {"summary": "Against measurements on dense films and bulk glasses of oxides and oxynitrides, this method's mean error, and its root-mean-square error in a change, were: density 1% low and 5% (45 cases); Young's modulus 18% low and 21% (29 cases); index 1% high and 3% (34 cases); dielectric constant κ 3% low and 37% (76 cases); Tauc gap 13% low and 23% (31 cases, and 1 with no value). Over amorphous materials of all sorts, they were 1% high and 2% for 50 bond lengths, and 1% high and 13% for 53 coordination numbers. No formation energy or thermal conductivity was compared.", "properties": {"density": {"bar": "met", "least_change_taken_as_resolved": "12%"}, "Young's modulus": {"bar": "missed, with an error in a change of 21% (23% among films), against a bar of 11% and 64% for predicting no change", "least_change_taken_as_resolved": "26%"}, "refractive index": {"bar": "missed, with an error in a change of 4.1% among films, against a bar of 3.5% and 19% for predicting no change", "least_change_taken_as_resolved": "7%"}, "dielectric constant κ": {"bar": "missed, with an error in a change of 37% (45% among films), against a bar of 15% and 90% for predicting no change", "least_change_taken_as_resolved": "57%"}, "Tauc gap": {"bar": "missed, with an error in a change of 23%, against a bar of 9% and 39% for predicting no change", "least_change_taken_as_resolved": "26%"}, "mean bond length": {"bar": "missed, with an error in a change of 2.7% among films, against a bar of 2% and 22% for predicting no change", "least_change_taken_as_resolved": "4%"}, "mean coordination number": {"bar": "missed, with an error in a change of 13% (15% among films), against a bar of 10% and 69% for predicting no change", "least_change_taken_as_resolved": "17%"}}}, "known_limit": "In the comparison with measurements, five of nine films with much La or Zr had a calculated κ of 1.6 to 1.8 times the measured one, though two of LaLuO₃ had a third too little. So a rise in κ that comes from adding either may not be real.", "atoms_in_the_cell": {"La": 12, "Nb": 20, "O": 68}, "density_g_per_cm3": 5.462, "youngs_modulus_gpa": 91.449, "mean_coordination": 6.562, "mean_bond_length_angstrom": 2.221, "formation_energy_ev_per_atom": -3.236, "static_dielectric_constant": 26.559, "refractive_index": 2.174, "tauc_gap_ev": 4.364, "bulk_modulus_gpa": 90.513, "shear_modulus_gpa": 34.338, "electronic_dielectric_constant": 4.522, "hse06_gap_between_levels_at_gamma_ev": 4.515, "failures": [], "structure_from_the_learned_potential": {"cubic_cell_side_angstrom": 11.244, "positions_angstrom": {"La": [[9.019, 4.927, 3.826], [6.803, 7.919, 5.237], [9.961, 10.104, 6.878], [6.308, 8.678, 0.84], [8.436, 1.974, 1.127], [11.031, 4.942, 0.094], [2.28, 0.666, 8.939], [5.684, 2.74, 3.648], [1.431, 2.497, 4.975], [3.659, 3.42, 11.175], [7.411, 4.61, 7.052], [2.477, 8.504, 0.638]], "Nb": [[3.405, 0.192, 2.227], [4.998, 6.68, 9.356], [3.248, 6.202, 6.603], [8.257, 10.436, 3.089], [3.207, 5.076, 2.874], [9.135, 1.62, 4.566], [1.432, 4.144, 8.412], [1.838, 8.845, 7.997], [6.856, 5.017, 0.695], [1.907, 7.737, 4.139], [7.851, 7.878, 8.91], [10.149, 2.162, 8.128], [4.307, 3.131, 7.2], [5.61, 10.001, 7.668], [3.398, 10.731, 5.426], [0.542, 1.234, 1.209], [10.452, 7.937, 1.656], [6.258, 1.668, 9.677], [9.05, 10.433, 10.511], [10.506, 6.686, 6.586]], "O": [[1.613, 1.821, 11.042], [7.362, 9.537, 10.182], [3.793, 1.457, 6.636], [4.225, 1.669, 1.581], [6.964, 6.531, 1.707], [2.434, 5.876, 4.669], [1.03, 5.678, 7.399], [0.875, 2.388, 7.514], [10.693, 2.811, 1.152], [7.434, 1.126, 3.268], [9.979, 6.207, 2.041], [3.33, 3.523, 3.929], [0.969, 10.461, 7.552], [10.895, 3.744, 9.167], [3.036, 2.964, 8.87], [0.2, 7.047, 4.943], [9.227, 7.907, 5.997], [9.165, 6.664, 8.454], [6.322, 0.387, 8.083], [9.572, 9.083, 3.008], [5.355, 5.096, 10.512], [8.654, 10.892, 4.992], [4.328, 7.445, 10.968], [2.945, 9.45, 4.083], [10.455, 0.074, 0.369], [0.151, 8.063, 7.756], [1.835, 4.865, 10.083], [4.709, 6.739, 5.754], [9.372, 8.692, 0.334], [1.629, 1.469, 2.755], [5.452, 3.679, 5.863], [4.368, 10.002, 1.544], [4.588, 1.036, 10.049], [7.942, 0.846, 10.292], [7.354, 9.132, 7.362], [3.099, 7.085, 2.684], [6.524, 6.718, 7.92], [4.177, 0.589, 4.051], [3.218, 7.325, 8.334], [2.121, 9.487, 9.717], [6.919, 7.011, 10.34], [3.516, 10.237, 7.45], [1.877, 10.782, 1.225], [6.824, 9.253, 3.238], [4.787, 4.629, 1.968], [7.913, 2.986, 4.985], [7.981, 10.695, 1.203], [6.352, 2.795, 11.213], [1.992, 4.586, 1.615], [5.322, 9.837, 5.797], [10.467, 2.977, 4.235], [7.369, 5.783, 4.99], [7.376, 3.857, 2.264], [1.752, 0.232, 5.382], [10.191, 0.576, 9.03], [8.5, 4.659, 11.226], [0.849, 8.414, 2.7], [2.722, 4.123, 6.576], [8.468, 2.829, 8.247], [5.808, 3.073, 8.465], [9.998, 1.35, 6.357], [0.463, 7.305, 0.336], [4.342, 5.252, 8.029], [9.854, 0.802, 2.918], [9.454, 9.325, 9.016], [9.739, 5.03, 6.255], [2.34, 8.027, 6.106], [5.284, 8.724, 8.97]]}}, "structure_relaxed_by_dft": {"cubic_cell_side_angstrom": 11.193, "positions_angstrom": {"La": [[8.97, 4.895, 3.789], [6.754, 7.884, 5.192], [10.006, 10.069, 6.789], [6.306, 8.622, 0.823], [8.375, 1.978, 1.114], [11.016, 4.883, 0.117], [2.19, 0.661, 9.096], [5.612, 2.689, 3.625], [1.445, 2.425, 5.01], [3.632, 3.357, 11.192], [7.365, 4.582, 7.02], [2.474, 8.434, 0.655]], "Nb": [[3.393, 0.083, 2.28], [4.982, 6.619, 9.303], [3.225, 6.174, 6.537], [8.239, 10.378, 3.047], [3.181, 5.079, 2.885], [9.099, 1.604, 4.543], [1.455, 4.156, 8.375], [1.879, 8.852, 7.988], [6.816, 4.982, 0.676], [1.868, 7.793, 4.107], [7.799, 7.9, 8.859], [10.114, 2.183, 8.1], [4.256, 3.065, 7.169], [5.549, 9.962, 7.648], [3.304, 10.616, 5.429], [0.493, 1.203, 1.325], [10.401, 7.879, 1.593], [6.224, 1.649, 9.619], [9.058, 10.411, 10.446], [10.419, 6.676, 6.618]], "O": [[1.568, 1.884, 11.103], [7.346, 9.491, 10.098], [3.669, 1.429, 6.551], [4.203, 1.613, 1.668], [6.94, 6.483, 1.713], [2.358, 5.902, 4.672], [1.064, 5.706, 7.349], [0.876, 2.407, 7.49], [10.603, 2.781, 1.18], [7.437, 1.116, 3.236], [9.964, 6.143, 2.021], [3.296, 3.537, 3.952], [0.984, 10.476, 7.623], [10.859, 3.783, 9.119], [3.023, 2.934, 8.849], [0.243, 7.199, 4.978], [9.169, 7.856, 5.919], [9.154, 6.688, 8.361], [6.312, 0.398, 8.008], [9.524, 9.009, 2.956], [5.326, 5.043, 10.442], [8.658, 10.826, 4.955], [4.306, 7.384, 10.903], [2.901, 9.549, 3.829], [10.468, 11.185, 0.376], [0.207, 8.066, 7.684], [1.876, 4.874, 10.044], [4.681, 6.664, 5.652], [9.307, 8.628, 0.273], [1.604, 1.379, 2.838], [5.414, 3.613, 5.841], [4.387, 9.925, 1.486], [4.559, 0.996, 10.002], [7.917, 0.838, 10.229], [7.308, 9.074, 7.301], [3.102, 7.077, 2.694], [6.474, 6.674, 7.876], [4.121, 0.584, 4.117], [3.245, 7.331, 8.216], [2.142, 9.429, 9.728], [6.913, 6.943, 10.284], [3.508, 10.23, 7.502], [1.897, 10.751, 1.174], [6.784, 9.231, 3.211], [4.747, 4.607, 1.95], [7.873, 2.949, 4.979], [7.966, 10.64, 1.164], [6.295, 2.779, 11.157], [1.951, 4.565, 1.645], [5.233, 9.752, 5.782], [10.42, 2.953, 4.2], [7.339, 5.745, 4.984], [7.325, 3.818, 2.256], [1.626, 0.1, 5.374], [10.218, 0.629, 9.05], [8.464, 4.597, 11.173], [0.835, 8.404, 2.612], [2.698, 4.1, 6.533], [8.417, 2.802, 8.248], [5.766, 3.059, 8.423], [9.966, 1.346, 6.331], [0.452, 7.25, 0.275], [4.273, 5.211, 7.971], [9.864, 0.775, 2.867], [9.42, 9.336, 8.916], [9.744, 4.988, 6.225], [2.441, 8.278, 5.987], [5.314, 8.668, 8.96]]}}, "run_times": ["melt and quench on the learned potential PET-MAD-S 1.6 (with VASP's single points, to correct its pressure), 6 runs (100 to 101 atoms): 5,228 to 6,648 s each on 4 vCPUs (AMD EPYC).", "r²SCAN+rVV10 relaxation in VASP, 6 runs (100 to 101 atoms): 658 to 4,315 s each on 16 vCPUs (AMD EPYC, Intel Xeon).", "r²SCAN response to a field in VASP, 4 runs (100 atoms): 2,566 to 4,754 s each on 16 vCPUs (AMD EPYC, Intel Xeon).", "r²SCAN+rVV10 force constants in VASP, 4 runs (100 atoms): 746 to 1,224 s each on 16 vCPUs (AMD EPYC, Intel Xeon).", "r²SCAN+rVV10 elastic constants in VASP, 6 runs (100 to 101 atoms): 1,189 to 2,476 s each on 16 vCPUs (AMD EPYC, Intel Xeon).", "HSE06 levels in VASP, 4 runs (100 atoms): 353 to 667 s each on 16 vCPUs (AMD EPYC, Intel Xeon).", "r²SCAN optical spectrum in VASP, 4 runs (100 atoms): 784 to 1,145 s each on 16 vCPUs (AMD EPYC, Intel Xeon).", "r²SCAN response to a field in VASP (again, by damped steps, as the Born charges had missed their sum rule) (100 atoms): 6,274 s on 16 vCPUs (AMD EPYC)."]}